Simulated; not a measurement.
{"material": "amorphous SiO₂/largely crystalline HfO₂ with an oxide layer of Be", "family": "dipole layers between amorphous silica and largely crystalline hafnia", "design": {"dopant": "Be", "codopant": null, "share": 50}, "added_cations_1e14_per_cm2": {"Be": 7.26}, "method": "Learned potentials made this structure. NEP89 quenched the two films, and PET-MAD relaxed them, and then, with every mass set to 25 u, melted the middle of the stack at 5000 K, held it at 3200 K for 4.5 ps, cooled it to 1400 K in 9 ps and then to 100 K, and relaxed it. r²SCAN at 500 eV (PAW, Γ point, dipole correction) then relaxed it for up to 12 steps, towards 0.12 eV/Å. Atoms tagged 0 stayed where the potentials put them, and those tagged 2 moved as one body. The undoped stacks' and crystalline oxides' values were calculated beforehand in the DFT code, with the same PAW files. A threshold shift is the vacuum step of a blank, which is the same stack with a layer of HfO₂, less this stack's.", "check_against_measurements": "This method missed its check: for six elements, differences between mean shifts were 0.32 V off, where 0.25 was allowed and predicting no change gives 0.44. That supports a large change's direction, and not its size. The other quantities are unchecked. No measured shift was compared for Be.", "limits": "There is no silicon channel, gate metal or fixed charge, and the layer was put at the interface by hand. The potentials have no explicit long-range electrostatics. PET-MAD's energies favour large dipoles more than r²SCAN's do, so it probably exaggerates differences between layers. The slab's free faces can set its gap. The melt's height is fixed by an assumed volume for each oxide, which the added thickness mostly repeats.", "note": "This is one small glass. Its step scatters from glass to glass by 0.6 to 1.2 V, depending on the layer, so only the mean of many is a prediction. A state's shares are as the DFT code divides it among the atoms, and another division would give other shares.", "zero_of_the_shifts": "The blank only adds HfO₂ to HfO₂, which should shift nothing, yet its vacuum step lies 0.26 ± 0.05 V from that of the stack with no layer, for an unknown cause. So the zero of these shifts is unsure by about that much, and those from the blank were mostly more negative than the measured ones.", "threshold_shift_of_all_cells_V": {"mean": 0.151, "standard_error": 0.078, "cells": 127, "mean_from_the_stack_with_no_layer": 0.411}, "r2SCAN": {"vacuum_step_hafnia_less_silica_eV": -2.079, "slab_gap_eV": 4.348, "highest_filled_state_shares": {"O": 0.94, "Si": 0.0, "Hf": 0.04, "Be": 0.01}, "lowest_empty_state_shares": {"O": 0.4, "Si": 0.0, "Hf": 0.6, "Be": 0.0}, "threshold_shift_V": 0.789, "largest_force_left_eV_per_angstrom": 0.088, "dopants": {"Be": {"effective_coordination_number": 3.07, "oxygen_bond_angstrom": 1.571, "share_of_its_oxygens_on_Si": 0.25, "share_of_its_oxygens_on_Hf": 0.7}}, "Si_O_Si_bridges": 41, "oxygens_on_one_Si": 14, "O_O_bonds": 0}, "structure_from_the_learned_potentials": {"cell_angstrom": [10.5, 10.5, 28.0], "elements": "O Si O Si O O O Si Si Si Si O O O O O O O Si O O O O O O O O Si Si O O O Si Si Si Si O O O O O Si O Si Si O O Si O O O Si Si Si O O Si O O O O O O O O O O Si Si O O Si O O O Hf Hf O O O O Hf Hf O O Hf O O O Hf Hf O Hf O O O O O O Hf Hf Hf O Hf Hf O O O O O O O O O Hf Hf Hf O O O O Hf Hf O O O Hf O O Hf O Hf Hf O Hf O O O O Hf O O O O O O Be Be O Be O O Be O Be Be Be O O Be", "tags": "0001110010001000011100110010001011000011000011100001111111001111101111101221112211222212211111211122221112111111111222212222221111212121221222221111111111111111", "positions_angstrom": [[5.39, 8.342, 5.995], [2.246, 3.444, 6.079], [2.34, 6.485, 8.063], [3.564, 8.683, 11.05], [8.903, 5.722, 10.638], [7.476, 9.366, 13.182], [1.194, 2.421, 5.361], [0.856, 8.887, 6.577], [9.012, 4.37, 9.691], [4.861, 2.137, 6.693], [2.404, 6.354, 6.434], [0.125, 1.775, 7.686], [9.554, 8.611, 10.466], [1.341, 10.381, 6.14], [5.27, 7.155, 8.311], [6.27, 3.005, 6.705], [5.158, 4.375, 8.554], [3.224, 1.627, 11.896], [2.093, 0.8, 11.002], [4.325, 6.795, 14.336], [3.773, 2.955, 5.786], [7.704, 4.504, 8.589], [8.712, 1.121, 12.434], [3.44, 3.691, 10.315], [3.962, 6.274, 6.065], [1.108, 8.76, 8.175], [2.638, 7.65, 10.241], [6.443, 4.4, 7.558], [5.823, 9.786, 6.609], [7.312, 9.922, 6.02], [7.568, 10.276, 10.577], [1.628, 7.661, 5.839], [5.991, 2.583, 11.953], [8.738, 2.733, 12.227], [0.986, 2.712, 8.666], [5.941, 8.342, 9.166], [6.418, 5.698, 6.566], [5.719, 9.681, 8.237], [2.954, 10.079, 10.454], [10.465, 7.109, 12.414], [4.353, 1.982, 8.245], [0.433, 1.247, 6.183], [5.031, 0.62, 6.135], [8.786, 10.09, 6.572], [4.122, 0.054, 15.554], [5.137, 8.522, 10.563], [3.362, 8.514, 12.606], [1.553, 7.498, 9.076], [9.752, 8.802, 6.31], [9.444, 0.815, 5.721], [1.853, 4.984, 5.744], [3.329, 3.274, 11.872], [9.908, 7.028, 10.923], [4.444, 5.74, 15.49], [2.998, 0.694, 14.616], [0.994, 0.646, 12.165], [7.469, 0.132, 12.146], [5.82, 2.597, 10.355], [0.121, 3.906, 9.314], [8.699, 10.322, 8.188], [7.521, 8.093, 9.18], [7.254, 3.316, 12.665], [4.775, 3.417, 12.616], [0.381, 6.647, 9.696], [1.579, 1.724, 9.792], [2.088, 3.343, 7.678], [2.112, 3.657, 12.78], [8.454, 9.383, 9.549], [4.635, 3.121, 9.367], [8.743, 3.086, 10.66], [6.111, 1.018, 12.406], [5.295, 6.881, 6.709], [3.377, 7.588, 18.312], [7.658, 0.598, 22.635], [7.33, 9.348, 20.821], [4.45, 5.832, 18.525], [9.73, 2.566, 15.134], [0.564, 9.222, 16.704], [10.099, 0.603, 22.584], [4.801, 9.354, 20.625], [5.374, 10.019, 14.741], [1.632, 4.08, 16.966], [0.968, 4.098, 21.11], [2.407, 4.097, 22.636], [4.848, 7.602, 22.583], [8.804, 5.848, 22.21], [8.587, 3.836, 18.977], [7.658, 4.098, 22.639], [2.081, 2.348, 20.822], [9.954, 2.332, 18.537], [7.109, 7.457, 17.141], [3.498, 3.922, 18.146], [6.031, 2.607, 15.396], [6.084, 0.719, 19.004], [2.408, 0.597, 22.636], [8.777, 7.763, 18.227], [6.441, 9.436, 17.446], [0.764, 0.457, 19.056], [7.33, 2.349, 20.823], [3.552, 5.847, 22.211], [3.553, 9.346, 22.21], [6.218, 4.099, 21.111], [1.788, 7.661, 14.684], [9.633, 5.623, 18.476], [10.089, 9.29, 18.499], [2.08, 9.348, 20.822], [0.807, 7.723, 18.915], [7.85, 5.556, 17.432], [5.026, 4.281, 15.16], [0.674, 4.185, 18.972], [1.338, 3.248, 15.183], [4.716, 1.407, 16.391], [9.864, 3.543, 16.854], [5.896, 4.282, 19.04], [4.856, 2.372, 18.448], [0.967, 0.598, 21.111], [8.804, 2.348, 22.212], [10.099, 4.103, 22.58], [10.053, 2.355, 20.626], [5.416, 6.271, 16.738], [7.659, 7.598, 22.636], [0.968, 7.598, 21.108], [8.803, 9.348, 22.211], [2.408, 7.596, 22.634], [10.052, 9.357, 20.624], [10.051, 5.857, 20.625], [4.621, 9.351, 18.448], [7.85, 2.015, 15.09], [8.756, 0.525, 18.156], [1.84, 7.564, 16.816], [2.08, 5.847, 20.822], [1.712, 1.807, 13.672], [6.217, 7.598, 21.11], [1.386, 2.159, 17.593], [6.217, 0.597, 21.11], [6.526, 2.954, 17.233], [7.33, 5.847, 20.824], [10.099, 7.603, 22.581], [5.873, 7.473, 18.945], [3.553, 2.347, 22.212], [4.803, 2.354, 20.628], [4.848, 4.102, 22.583], [4.849, 0.6, 22.582], [4.801, 5.857, 20.626], [0.569, 5.955, 16.993], [9.856, 3.258, 13.256], [0.135, 9.827, 15.283], [8.496, 8.625, 14.178], [9.965, 8.791, 14.364], [6.441, 9.069, 14.395], [3.587, 9.422, 16.61], [0.178, 0.849, 14.923], [3.151, 7.652, 13.826], [3.516, 0.696, 18.655], [2.045, 1.035, 18.352], [7.275, 4.17, 18.108], [7.23, 0.132, 18.112], [3.035, 5.697, 16.399], [7.413, 8.097, 15.211], [0.476, 7.784, 13.709]]}, "structure_after_r2SCAN": {"cell_angstrom": [10.5, 10.5, 28.0], "elements": "O Si O Si O O O Si Si Si Si O O O O O O O Si O O O O O O O O Si Si O O O Si Si Si Si O O O O O Si O Si Si O O Si O O O Si Si Si O O Si O O O O O O O O O O Si Si O O Si O O O Hf Hf O O O O Hf Hf O O Hf O O O Hf Hf O Hf O O O O O O Hf Hf Hf O Hf Hf O O O O O O O O O Hf Hf Hf O O O O Hf Hf O O O Hf O O Hf O Hf Hf O Hf O O O O Hf O O O O O O Be Be O Be O O Be O Be Be Be O O Be", "tags": "0001110010001000011100110010001011000011000011100001111111001111101111101221112211222212211111211122221112111111111222212222221111212121221222221111111111111111", "positions_angstrom": [[5.39, 8.342, 5.995], [2.246, 3.444, 6.079], [2.34, 6.485, 8.063], [3.551, 8.728, 11.087], [8.892, 5.655, 10.604], [7.085, 9.497, 13.246], [1.194, 2.421, 5.361], [0.856, 8.887, 6.577], [9.009, 4.324, 9.641], [4.861, 2.137, 6.693], [2.404, 6.354, 6.434], [0.125, 1.775, 7.686], [9.525, 8.593, 10.442], [1.341, 10.381, 6.14], [5.27, 7.155, 8.311], [6.27, 3.005, 6.705], [5.158, 4.375, 8.554], [3.063, 1.76, 12.015], [2.046, 0.865, 11.048], [3.826, 6.643, 14.292], [3.773, 2.955, 5.786], [7.704, 4.504, 8.589], [8.57, 1.062, 12.411], [3.443, 3.721, 10.354], [3.962, 6.274, 6.065], [1.108, 8.76, 8.175], [2.609, 7.732, 10.251], [6.443, 4.4, 7.558], [5.823, 9.786, 6.609], [7.312, 9.922, 6.02], [7.483, 10.208, 10.566], [1.628, 7.661, 5.839], [5.998, 2.671, 11.908], [8.728, 2.637, 12.055], [0.986, 2.712, 8.666], [5.941, 8.342, 9.166], [6.418, 5.698, 6.566], [5.719, 9.681, 8.237], [2.988, 10.174, 10.574], [10.298, 7.082, 12.407], [4.353, 1.982, 8.245], [0.433, 1.247, 6.183], [5.031, 0.62, 6.135], [8.786, 10.09, 6.572], [3.585, 0.258, 15.582], [5.117, 8.531, 10.568], [3.315, 8.55, 12.649], [1.553, 7.498, 9.076], [9.752, 8.802, 6.31], [9.444, 0.815, 5.721], [1.853, 4.984, 5.744], [3.331, 3.381, 11.934], [9.849, 6.997, 10.884], [3.874, 5.645, 15.494], [2.488, 0.824, 14.586], [0.831, 0.767, 12.094], [7.281, 0.145, 12.101], [5.802, 2.645, 10.324], [0.121, 3.906, 9.314], [8.699, 10.322, 8.188], [7.516, 8.074, 9.153], [7.33, 3.392, 12.452], [4.803, 3.474, 12.648], [0.389, 6.639, 9.711], [1.63, 1.752, 9.777], [2.088, 3.343, 7.678], [2.145, 3.881, 12.852], [8.431, 9.373, 9.532], [4.6, 3.136, 9.358], [8.784, 2.936, 10.491], [5.986, 1.1, 12.321], [5.295, 6.881, 6.709], [2.736, 7.649, 18.24], [6.979, 0.647, 22.638], [6.651, 9.397, 20.824], [3.823, 5.877, 18.524], [9.266, 2.535, 15.04], [0.022, 9.209, 16.726], [9.42, 0.652, 22.587], [4.122, 9.404, 20.628], [5.072, 10.638, 14.868], [1.037, 4.109, 16.997], [0.288, 4.147, 21.113], [1.728, 4.146, 22.64], [4.169, 7.652, 22.586], [8.125, 5.897, 22.213], [8.001, 3.901, 18.94], [6.979, 4.147, 22.642], [1.402, 2.397, 20.825], [9.312, 2.379, 18.511], [6.47, 7.506, 17.155], [2.875, 4.003, 18.205], [5.478, 2.502, 15.41], [5.441, 0.772, 19.02], [1.729, 0.646, 22.639], [8.127, 7.84, 18.224], [5.825, 9.493, 17.494], [0.125, 0.488, 19.059], [6.651, 2.398, 20.826], [2.873, 5.896, 22.214], [2.874, 9.396, 22.213], [5.538, 4.149, 21.114], [1.41, 7.761, 14.639], [9.042, 5.741, 18.483], [9.484, 9.321, 18.496], [1.401, 9.397, 20.825], [0.093, 7.687, 18.965], [7.27, 5.62, 17.416], [4.399, 4.15, 15.232], [0.032, 4.269, 18.96], [0.86, 3.293, 15.192], [3.974, 1.572, 16.538], [9.296, 3.464, 16.778], [5.292, 4.335, 19.011], [4.246, 2.441, 18.448], [0.288, 0.647, 21.114], [8.125, 2.398, 22.215], [9.42, 4.152, 22.583], [9.374, 2.404, 20.629], [4.822, 6.247, 16.732], [6.98, 7.647, 22.639], [0.289, 7.647, 21.111], [8.124, 9.397, 22.214], [1.729, 7.646, 22.637], [9.373, 9.406, 20.627], [9.372, 5.906, 20.628], [3.99, 9.425, 18.436], [7.33, 2.225, 14.929], [8.128, 0.546, 18.17], [1.272, 7.554, 16.729], [1.401, 5.896, 20.825], [1.369, 2.1, 13.56], [5.538, 7.647, 21.113], [0.814, 2.225, 17.672], [5.538, 0.647, 21.113], [5.987, 2.911, 17.249], [6.652, 5.896, 20.827], [9.42, 7.652, 22.584], [5.232, 7.509, 18.938], [2.874, 2.396, 22.215], [4.124, 2.403, 20.631], [4.169, 4.151, 22.586], [4.17, 0.649, 22.585], [4.122, 5.906, 20.629], [-0.035, 6.003, 16.954], [9.87, 3.085, 13.113], [-0.384, 9.805, 15.298], [7.985, 8.652, 14.252], [9.48, 8.704, 14.386], [6.052, 9.505, 14.499], [3.176, 9.484, 16.49], [-0.397, 0.81, 15.017], [2.813, 7.661, 13.784], [2.869, 0.683, 18.696], [1.424, 1.065, 18.392], [6.695, 4.205, 18.074], [6.604, 0.186, 18.146], [2.447, 5.694, 16.378], [6.834, 8.35, 15.293], [0.086, 7.809, 13.711]]}, "run_times": ["melt and quench of 2 cells with the learned potential PET-MAD, 64 runs (160 atoms): 2,552 to 5,423 s each on 4 vCPUs (AMD EPYC, Intel Xeon).", "r²SCAN relaxation, 127 runs (160 atoms): 100 to 763 s each on 16 vCPUs (AMD EPYC, Intel Xeon).", "HSE06 single point, 4 runs (160 atoms): 381 to 795 s each on 16 vCPUs (AMD EPYC, Intel Xeon)."]}